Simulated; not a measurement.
{"formula": "MgCd2S3", "space_group": "Imm2", "property": "self-trapping of a carrier as a small polaron", "of": {"carrier": "hole"}, "method": {"name": "r²SCAN supercell at one k-point, searched from several distortions in PBEsol, with the carrier's self-interaction avoided by taking its energy from an orbital of the distorted, neutral cell and its forces from a run with a twentieth of it, and corrected for the cell's size", "program": "VASP 6.6.1, with our DFT code for the permittivities, and pydefect 0.10.1 for the correction", "known_error": "In 34 cases in oxides and halides, of which only three were free holes, it agreed with measurement on whether a carrier traps itself."}, "notes": ["The remaining notes are on the crystal's structure and ground state.", "The gap in r²SCAN is typically 20 to 30% too narrow, by our tests."], "caution": "Some of these results are doubtful; see the notes after them.", "values": {"trapping_energy_eV": 0.0}, "structure": {"cell": {"a": 4.107, "b": 12.308, "c": 5.796}, "sites": [["Mg", "2a", 0, 0, 0], ["Cd", "4d", 0, 0.3347, 0.0031], ["S", "2b", 0, 0.5, 0.2676], ["S", "4d", 0, 0.162, 0.2444]], "relaxed_in": "r²SCAN", "starting_structure": "a calculated one from the Alexandria database"}, "ground_state": {"method": "r²SCAN", "program": "our DFT code", "energy_above_hull_meV_per_atom": 12, "magnetic_order": "none"}, "notes_on_the_results": {"notes": ["The supercell has 48 atoms, and its images lie 10.1 Å apart. In that cell, at one mean-value k-point, away from Γ, VASP relaxed three starting distortions with PBEsol, and then with r²SCAN the two lowest that stayed localised. In r²SCAN, at that k-point, the undistorted cell's highest filled orbital is 82% on S and 16% on Cd, counting only what lies within spheres about the atoms.", "No self-trapped hole was found. Held on a single S (one with 3 Cd and 1 Mg neighbours), it costs 0.24 eV more than a free hole at the valence-band top, and is on the verge of spreading out. So the trapping energy is given as 0. A large polaron, wider than the cell, isn't ruled out.", "A starting distortion around a single atom was calculated for S, and for no other element. The valence-band top is mixed with Cd's 4d levels, which r²SCAN puts too high. That favours a free hole, so a hole that would trap itself may have been missed.", "Another form of this crystal is 5 meV per atom lower, so this one may be unstable to a distortion that this supercell can't hold."]}, "run_times": {"this_property": ["Our DFT code, r²SCAN single point (6 atoms, 64 k-points): 7 s on 4 vCPUs (AMD EPYC).", "Our DFT code, r²SCAN DFPT Γ-point phonons, permittivity and Born charges with their ground state (6 atoms, 120 k-points, further k-points of its own for the field's response): 30 s on 16 vCPUs (AMD EPYC).", "pydefect, finite-size charge corrections, 5 runs: 2 to 3 s each on 4 vCPUs (AMD EPYC), summing to 13 s."]}}